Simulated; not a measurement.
{"material": "amorphous SiO₂/largely crystalline HfO₂ with an oxide layer of 75% Nb and 25% Sn", "family": "dipole layers between amorphous silica and largely crystalline hafnia", "design": {"dopant": "Nb", "codopant": "Sn", "share": 25}, "added_cations_1e14_per_cm2": {"Nb": 5.44, "Sn": 1.81}, "method": "Learned potentials made this structure. NEP89 quenched the two films, and PET-MAD relaxed them, and then, with every mass set to 25 u, melted the middle of the stack at 5000 K, held it at 3200 K for 4.5 ps, cooled it to 1400 K in 9 ps and then to 100 K, and relaxed it. r²SCAN at 500 eV (PAW, Γ point, dipole correction) then relaxed it for up to 12 steps, towards 0.12 eV/Å. Atoms tagged 0 stayed where the potentials put them, and those tagged 2 moved as one body. The undoped stacks' and crystalline oxides' values were calculated beforehand in the DFT code, with the same PAW files. A threshold shift is the vacuum step of a blank, which is the same stack with a layer of HfO₂, less this stack's.", "check_against_measurements": "This method missed its check: for six elements, differences between mean shifts were 0.32 V off, where 0.25 was allowed and predicting no change gives 0.44. That supports a large change's direction, and not its size. The other quantities are unchecked. No measured shift was compared for Nb. No measured shift was compared for Sn.", "limits": "There is no silicon channel, gate metal or fixed charge, and the layer was put at the interface by hand. The potentials have no explicit long-range electrostatics. PET-MAD's energies favour large dipoles more than r²SCAN's do, so it probably exaggerates differences between layers. The slab's free faces can set its gap. The melt's height is fixed by an assumed volume for each oxide, which the added thickness mostly repeats.", "note": "This is one small glass. Its step scatters from glass to glass by 0.6 to 1.2 V, depending on the layer, so only the mean of many is a prediction. A state's shares are as the DFT code divides it among the atoms, and another division would give other shares.", "zero_of_the_shifts": "The blank only adds HfO₂ to HfO₂, which should shift nothing, yet its vacuum step lies 0.26 ± 0.05 V from that of the stack with no layer, for an unknown cause. So the zero of these shifts is unsure by about that much, and those from the blank were mostly more negative than the measured ones. This layer's mean shift is negative from the blank and positive from the stack with no layer, so the calculation doesn't show which way it moves a threshold.", "threshold_shift_of_all_cells_V": {"mean": -0.261, "standard_error": 0.077, "cells": 123, "mean_from_the_stack_with_no_layer": 0.012}, "r2SCAN": {"vacuum_step_hafnia_less_silica_eV": -1.257, "slab_gap_eV": 2.969, "highest_filled_state_shares": {"Si": 0.0, "O": 0.94, "Hf": 0.05, "Sn": 0.0, "Nb": 0.0}, "lowest_empty_state_shares": {"Si": 0.0, "O": 0.37, "Hf": 0.07, "Sn": 0.09, "Nb": 0.47}, "threshold_shift_V": 0.097, "largest_force_left_eV_per_angstrom": 0.118, "dopants": {"Nb": {"effective_coordination_number": 4.64, "oxygen_bond_angstrom": 1.905, "share_of_its_oxygens_on_Si": 0.26, "share_of_its_oxygens_on_Hf": 0.63}, "Sn": {"effective_coordination_number": 4.9, "oxygen_bond_angstrom": 2.033, "share_of_its_oxygens_on_Si": 0.1, "share_of_its_oxygens_on_Hf": 0.7}}, "Si_O_Si_bridges": 42, "oxygens_on_one_Si": 12, "O_O_bonds": 0}, "structure_from_the_learned_potentials": {"cell_angstrom": [10.5, 10.5, 30.0], "elements": "Si Si O O Si O Si O Si Si O O O O O O Si O O Si O O Si O O O O O Si O O O O Si O O Si Si O O Si O Si Si O O Si Si O O O O O O Si O O O O O O O Si O O Si O Si Si O O Si O O O O O O Hf O Hf O O O Hf O O O O O O O Hf O O Hf O O O Hf O Hf Hf Hf Hf O Hf O Hf Hf O Hf O O O O O Hf O O Hf Hf O O Hf Hf O O O O O O O O O Hf Hf O O O Hf O Hf Hf Sn O O Nb O O O O O O Nb O O O O O Nb Nb Nb Sn O O O O O O Nb", "tags": "010100001110000111011110010011111110011000011100010101100011100111101110222111122111211111221222111121221221211221212112212121111211122211211112111111111111111111111111111", "positions_angstrom": [[4.026, 0.804, 6.201], [8.849, 4.742, 10.557], [7.85, 9.579, 5.354], [8.036, 5.92, 9.835], [6.425, 9.243, 6.112], [7.815, 1.216, 8.568], [9.622, 6.257, 6.03], [5.628, 2.714, 8.848], [4.943, 8.014, 10.868], [2.643, 2.384, 10.786], [2.454, 6.889, 13.588], [0.784, 2.546, 5.51], [5.471, 4.987, 5.561], [0.204, 5.222, 5.329], [9.85, 6.064, 7.648], [6.124, 7.622, 9.834], [6.983, 2.174, 9.652], [2.154, 9.923, 9.663], [6.724, 6.075, 7.622], [6.59, 6.213, 9.219], [10.254, 4.517, 9.772], [3.498, 3.692, 10.284], [2.6, 5.41, 12.89], [9.876, 7.841, 5.683], [8.093, 5.905, 5.52], [4.946, 9.617, 10.883], [2.8, 4.302, 5.449], [1.184, 4.244, 7.522], [8.899, 6.773, 12.897], [6.396, 1.313, 10.898], [1.623, 6.293, 8.966], [2.043, 1.949, 9.343], [6.466, 9.414, 15.193], [4.63, 3.969, 9.162], [5.525, 5.146, 9.805], [3.598, 0.368, 7.734], [8.024, 10.09, 8.478], [2.128, 6.783, 10.391], [7.296, 6.724, 12.982], [4.524, 2.376, 6.044], [1.084, 0.961, 5.813], [5.212, 10.276, 5.728], [9.383, 9.387, 5.924], [9.076, 9.663, 11.45], [4.23, 3.84, 15.443], [3.777, 1.38, 11.357], [1.238, 4.073, 5.91], [2.177, 0.593, 8.523], [4.113, 4.438, 7.701], [5.354, 0.32, 13.162], [6.049, 7.687, 5.714], [3.578, 7.43, 10.213], [2.629, 0.649, 5.332], [8.336, 9.579, 10.001], [5.942, 0.346, 14.66], [6.734, 9.429, 7.714], [9.28, 9.691, 7.529], [1.032, 0.646, 7.4], [7.972, 3.34, 10.329], [1.411, 2.358, 11.839], [1.128, 7.919, 10.945], [10.432, 10.447, 5.231], [4.257, 4.004, 6.144], [4.995, 7.42, 12.365], [9.253, 5.402, 12.016], [1.524, 9.468, 11.076], [8.704, 0.364, 12.454], [0.467, 5.274, 8.542], [5.134, 0.55, 11.584], [0.742, 1.35, 18.209], [2.246, 9.646, 12.541], [6.55, 6.152, 6.027], [5.383, 9.825, 23.957], [7.849, 8.406, 22.614], [2.834, 9.949, 24.07], [6.106, 9.279, 18.122], [9.131, 2.717, 16.365], [0.066, 1.306, 22.078], [2.268, 2.898, 18.649], [10.357, 9.976, 24.113], [9.685, 1.402, 23.76], [1.138, 10.189, 20.465], [0.085, 8.29, 22.038], [3.459, 6.316, 19.951], [9.452, 4.74, 23.627], [3.712, 8.94, 15.311], [3.893, 3.067, 20.377], [9.229, 10.056, 20.256], [7.663, 7.11, 16.959], [0.139, 4.741, 22.013], [2.945, 6.606, 23.998], [7.873, 4.554, 22.443], [7.929, 3.12, 18.183], [0.449, 3.065, 23.907], [8.318, 6.432, 24.088], [6.605, 10.01, 22.387], [6.758, 4.312, 13.877], [1.224, 4.723, 18.617], [5.314, 5.072, 21.91], [10.194, 4.798, 19.96], [5.413, 1.35, 22.151], [9.578, 7.815, 16.234], [4.088, 8.288, 23.508], [1.778, 3.061, 22.381], [4.863, 1.292, 20.001], [2.601, 8.315, 22.094], [1.49, 10.012, 22.464], [9.086, 3.021, 19.967], [4.14, 1.102, 23.761], [10.233, 1.274, 19.991], [6.772, 3.426, 16.46], [9.51, 8.081, 23.665], [0.258, 6.492, 23.969], [5.303, 8.278, 21.803], [2.679, 4.854, 22.153], [1.779, 2.946, 16.575], [5.666, 1.792, 24.769], [4.785, 4.849, 19.879], [3.705, 1.537, 18.245], [8.536, 3.012, 24.469], [6.814, 6.38, 22.57], [4.308, 8.228, 19.707], [7.924, 0.922, 23.039], [1.164, 2.864, 20.373], [4.208, 4.989, 23.662], [2.169, 6.543, 18.251], [9.305, 2.986, 13.579], [0.846, 6.582, 20.351], [0.224, 7.376, 17.813], [3.364, 3.066, 23.831], [8.56, 8.223, 19.03], [8.635, 6.135, 20.442], [8.634, 1.104, 18.358], [5.437, 6.818, 23.945], [2.618, 1.197, 22.24], [1.572, 6.516, 22.4], [10.385, 1.491, 12.885], [6.686, 0.002, 20.359], [5.896, 4.345, 24.449], [3.828, 4.22, 18.052], [4.935, 2.612, 16.954], [8.948, 4.95, 18.204], [0.24, 8.462, 19.811], [6.726, 2.859, 23.529], [5.439, 8.241, 16.419], [7.253, 1.364, 14.566], [2.196, 8.38, 19.09], [7.654, 6.354, 18.816], [4.011, 10.092, 20.2], [6.601, 4.581, 18.978], [9.465, 6.838, 14.416], [4.149, 4.973, 12.904], [6.174, 2.045, 18.599], [0.42, 0.914, 14.667], [2.303, 8.62, 14.236], [9.246, 9.738, 16.754], [9.187, 8.189, 12.107], [6.028, 6.854, 19.714], [4.18, 7.481, 17.752], [0.807, 8.64, 15.251], [5.678, 5.989, 13.533], [7.839, 3.084, 14.766], [7.764, 9.944, 18.866], [10.204, 1.017, 16.518], [4.98, 1.08, 15.717], [1.997, 5.549, 11.424], [1.778, 4.391, 13.851], [5.347, 6.635, 15.18], [2.216, 6.016, 16.292], [0.129, 10.294, 11.23], [2.492, 4.325, 15.617]]}, "structure_after_r2SCAN": {"cell_angstrom": [10.5, 10.5, 30.0], "elements": "Si Si O O Si O Si O Si Si O O O O O O Si O O Si O O Si O O O O O Si O O O O Si O O Si Si O O Si O Si Si O O Si Si O O O O O O Si O O O O O O O Si O O Si O Si Si O O Si O O O O O O Hf O Hf O O O Hf O O O O O O O Hf O O Hf O O O Hf O Hf Hf Hf Hf O Hf O Hf Hf O Hf O O O O O Hf O O Hf Hf O O Hf Hf O O O O O O O O O Hf Hf O O O Hf O Hf Hf Sn O O Nb O O O O O O Nb O O O O O Nb Nb Nb Sn O O O O O O Nb", "tags": "010100001110000111011110010011111110011000011100010101100011100111101110222111122111211111221222111121221221211221212112212121111211122211211112111111111111111111111111111", "positions_angstrom": [[4.026, 0.804, 6.201], [8.859, 4.735, 10.541], [7.85, 9.579, 5.354], [8.056, 5.92, 9.823], [6.425, 9.243, 6.112], [7.815, 1.216, 8.568], [9.622, 6.257, 6.03], [5.628, 2.714, 8.848], [4.907, 8.064, 10.719], [2.652, 2.412, 10.733], [2.32, 6.975, 13.362], [0.784, 2.546, 5.51], [5.471, 4.987, 5.561], [0.204, 5.222, 5.329], [9.85, 6.064, 7.648], [6.14, 7.632, 9.776], [6.986, 2.178, 9.638], [2.172, 9.94, 9.652], [6.724, 6.075, 7.622], [6.612, 6.212, 9.21], [10.271, 4.511, 9.771], [3.504, 3.718, 10.255], [2.471, 5.477, 12.722], [9.876, 7.841, 5.683], [8.093, 5.905, 5.52], [4.911, 9.665, 10.687], [2.8, 4.302, 5.449], [1.184, 4.244, 7.522], [8.833, 6.778, 12.81], [6.406, 1.326, 10.892], [1.586, 6.374, 8.839], [2.049, 1.972, 9.3], [6.488, 9.351, 15.043], [4.65, 3.982, 9.153], [5.552, 5.146, 9.816], [3.598, 0.368, 7.734], [8.024, 10.09, 8.478], [2.115, 6.849, 10.253], [7.23, 6.759, 12.751], [4.524, 2.376, 6.044], [1.084, 0.961, 5.813], [5.212, 10.276, 5.728], [9.383, 9.387, 5.924], [9.066, 9.644, 11.408], [4.022, 3.648, 15.108], [3.773, 1.406, 11.307], [1.238, 4.073, 5.91], [2.177, 0.593, 8.523], [4.113, 4.438, 7.701], [5.294, 0.188, 13.039], [6.049, 7.687, 5.714], [3.569, 7.464, 10.033], [2.629, 0.649, 5.332], [8.297, 9.553, 9.987], [5.936, 0.269, 14.507], [6.734, 9.429, 7.714], [9.28, 9.691, 7.529], [1.032, 0.646, 7.4], [7.985, 3.336, 10.305], [1.414, 2.402, 11.769], [1.129, 7.959, 10.873], [10.432, 10.447, 5.231], [4.257, 4.004, 6.144], [4.906, 7.482, 12.22], [9.257, 5.398, 11.994], [1.502, 9.503, 11.039], [8.695, 0.325, 12.424], [0.467, 5.274, 8.542], [5.111, 0.544, 11.484], [0.579, 1.379, 17.968], [2.2, 9.719, 12.498], [6.55, 6.152, 6.027], [5.124, 9.905, 23.643], [7.59, 8.485, 22.3], [2.574, 10.028, 23.756], [5.942, 9.218, 18.006], [8.998, 2.788, 16.11], [-0.194, 1.378, 21.761], [2.105, 2.944, 18.382], [10.097, 10.056, 23.799], [9.426, 1.482, 23.446], [0.918, 10.25, 20.14], [-0.163, 8.34, 21.72], [3.367, 6.367, 19.711], [9.193, 4.819, 23.313], [3.683, 8.865, 15.204], [3.668, 3.133, 20.055], [9.0, 10.077, 19.973], [7.365, 7.146, 16.724], [-0.11, 4.822, 21.695], [2.686, 6.686, 23.684], [7.614, 4.634, 22.129], [7.758, 3.231, 17.876], [0.189, 3.145, 23.593], [8.059, 6.511, 23.774], [6.346, 10.09, 22.073], [6.655, 4.281, 13.531], [1.112, 4.787, 18.321], [5.083, 5.049, 21.625], [10.063, 4.868, 19.628], [5.154, 1.429, 21.837], [9.448, 7.926, 16.086], [3.829, 8.368, 23.194], [1.519, 3.141, 22.067], [4.695, 1.356, 19.705], [2.342, 8.395, 21.78], [1.23, 10.091, 22.15], [8.902, 3.12, 19.646], [3.881, 1.182, 23.447], [10.002, 1.339, 19.701], [6.618, 3.458, 16.14], [9.251, 8.161, 23.351], [-0.001, 6.571, 23.655], [5.027, 8.407, 21.505], [2.419, 4.933, 21.84], [1.515, 3.005, 16.331], [5.406, 1.872, 24.455], [4.63, 4.884, 19.587], [3.543, 1.585, 17.941], [8.276, 3.091, 24.155], [6.555, 6.46, 22.257], [4.223, 8.312, 19.44], [7.665, 1.001, 22.725], [0.934, 2.931, 20.064], [3.948, 5.069, 23.348], [2.143, 6.566, 17.968], [9.232, 2.97, 13.36], [0.754, 6.641, 20.026], [0.204, 7.409, 17.519], [3.105, 3.146, 23.518], [8.574, 8.279, 18.529], [8.6, 6.284, 20.128], [8.42, 1.195, 18.089], [5.177, 6.898, 23.631], [2.359, 1.277, 21.926], [1.312, 6.595, 22.086], [10.365, 1.504, 12.726], [6.522, 0.106, 20.058], [5.637, 4.424, 24.135], [3.647, 4.268, 17.712], [4.803, 2.597, 16.662], [8.793, 5.069, 17.921], [0.149, 8.486, 19.46], [6.466, 2.938, 23.215], [5.459, 8.109, 16.216], [7.183, 1.352, 14.35], [2.161, 8.425, 18.767], [7.49, 6.44, 18.608], [3.843, 10.171, 19.9], [6.426, 4.721, 18.617], [9.304, 6.844, 14.359], [4.011, 5.021, 12.752], [6.007, 2.204, 18.368], [0.44, 0.945, 14.491], [2.235, 8.641, 14.154], [9.133, 9.878, 16.505], [9.237, 8.181, 12.059], [6.018, 6.858, 19.797], [4.23, 7.32, 17.567], [0.686, 8.681, 15.104], [5.6, 5.982, 13.282], [7.723, 3.098, 14.484], [7.649, 9.997, 18.578], [10.112, 1.132, 16.254], [4.983, 0.965, 15.592], [1.942, 5.579, 11.229], [1.617, 4.488, 13.677], [5.274, 6.529, 14.952], [2.227, 6.09, 16.001], [0.093, 10.318, 11.121], [2.368, 4.339, 15.415]]}, "run_times": ["melt and quench of 2 cells with the learned potential PET-MAD, 64 runs (171 atoms): 3,361 to 6,929 s each on 4 vCPUs (AMD EPYC, Intel Xeon).", "r²SCAN relaxation, 128 runs (171 atoms): 155 to 892 s each on 16 vCPUs (AMD EPYC, Intel Xeon).", "HSE06 single point, 4 runs (171 atoms): 633 to 824 s each on 16 vCPUs (AMD EPYC, Intel Xeon)."]}